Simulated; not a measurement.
{"material": "amorphous Mg₅₃Mo₂₆Ni₂₁", "family": "amorphous metals", "design": {"base": "Mg", "second": "Mo", "second_percent": 26, "third": "Ni", "third_percent": 21, "fourth": null, "fourth_percent": 0}, "nominal_atomic_percent": {"Mg": 53.0, "Mo": 26.0, "Ni": 21.0}, "method": "One cell of this glass, which learned potentials quenched from the melt and DFT then relaxed. One cell's values scatter about the glass's. So fast a quench leaves more disorder than a real glass has, and the composition may really crystallise or unmix. VASP then calculated the cells in r²SCAN at one k-point, without spin. A cell counts as relaxed if no force is over 0.15 eV/Å. For the moduli, our DFT code relaxed the atoms of this cell further, to a tolerance of 0.01 eV/Å, in r²SCAN at one k-point, at VASP's volume and with spin treated as in VASP. No atom moved by more than 0.06 Å. Our DFT code then relaxed the atoms again under each of six strains, at ±1%. A cell gives no moduli if an atom then moves by over 0.15 Å. One k-point is coarse for a metal, so a finer mesh could move the moduli either way. The moduli are Voigt's averages, an upper bound. Neighbours are counted within the mean of their solid-angle shells, and their means are over the atoms. The mean bond length averages each kind of bond's median. The formation energy is from the elements' crystals and molecules, whose runs had their own cutoff and k-meshes, with no correction.", "check_against_measurements": {"summary": "Against measurements on amorphous metals, this method's mean error, and its root-mean-square error in a change, were: density 3% high and 9% (31 cases); Young's modulus 9% low and 17% (58 cases, and 2 with no value). Over amorphous materials of all sorts, they were 1% high and 2% for 50 bond lengths, and 1% high and 13% for 53 coordination numbers. No formation energy or thermal conductivity was compared. Magnetisations were compared almost only for alloys rich in Fe, Co and Ni. The spins start parallel, so a dilute alloy can keep a moment here and really be no ferromagnet, as Co₄₅Y₅₅ did, with 0.12 T. Moduli for which DFT relaxed the atoms under strain, as here, weren't compared with measurements. In those that were, a learned potential proposed how the atoms shift, which relaxes them less fully, and so gives stiffer values. So this record's method is probably further below measured moduli, on average, than that comparison shows.", "properties": {"density": {"bar": "missed, with an error in a change of 9%, against a bar of 5.5% and 80% for predicting no change", "least_change_taken_as_resolved": "10%"}, "Young's modulus": {"bar": "unchecked", "least_change_taken_as_resolved": "22%"}}}, "caution": "Some of these results are doubtful; see the notes after them.", "atoms_in_the_cell": {"Mg": 53, "Mo": 26, "Ni": 21}, "density_g_per_cm3": 4.797, "youngs_modulus_gpa": 65.512, "mean_coordination": 12.24, "mean_bond_length_angstrom": 2.886, "formation_energy_ev_per_atom": 0.18, "bulk_modulus_gpa": 75.082, "shear_modulus_gpa": 24.182, "failures": [], "structure_from_the_learned_potential": {"cubic_cell_side_angstrom": 12.07, "positions_angstrom": {"Mg": [[4.054, 10.284, 1.319], [6.062, 9.37, 7.503], [11.201, 0.5, 8.28], [8.238, 2.314, 1.596], [11.562, 9.661, 8.645], [5.975, 2.274, 9.175], [3.36, 3.539, 2.552], [3.925, 10.925, 6.188], [2.632, 8.145, 8.337], [7.348, 6.728, 3.081], [0.168, 11.688, 3.269], [11.263, 10.104, 0.771], [4.569, 1.6, 6.755], [5.199, 8.843, 4.274], [4.74, 5.765, 1.239], [9.284, 9.152, 3.558], [2.983, 7.876, 2.252], [2.142, 2.967, 5.435], [8.579, 8.45, 0.609], [11.086, 7.648, 10.915], [7.758, 5.154, 0.728], [2.647, 8.112, 5.24], [4.949, 6.733, 6.68], [7.519, 6.678, 7.838], [3.177, 4.156, 11.113], [1.494, 5.588, 3.747], [2.147, 5.548, 6.63], [1.691, 8.905, 11.538], [10.533, 4.188, 0.077], [10.434, 1.183, 11.393], [9.923, 6.359, 4.749], [9.233, 0.057, 3.672], [10.741, 2.145, 2.594], [1.817, 0.991, 7.342], [4.454, 9.669, 10.253], [6.345, 3.689, 3.139], [2.745, 0.592, 2.355], [0.225, 8.812, 3.614], [5.991, 5.16, 10.117], [10.59, 6.639, 1.874], [6.604, 1.097, 4.565], [8.804, 5.943, 10.271], [10.409, 5.766, 7.731], [0.008, 7.833, 6.446], [1.605, 11.947, 11.838], [1.244, 5.907, 0.63], [2.063, 10.971, 9.043], [0.788, 2.427, 10.103], [7.422, 4.937, 5.535], [1.002, 5.538, 9.5], [0.99, 2.794, 0.95], [5.659, 2.977, 0.15], [7.458, 10.495, 5.385]], "Mo": [[8.975, 0.733, 6.406], [0.223, 3.388, 7.504], [4.958, 0.251, 11.438], [4.555, 5.912, 4.091], [2.947, 3.471, 8.305], [7.453, 8.785, 9.942], [8.695, 11.476, 0.921], [9.53, 3.13, 6.823], [9.331, 8.608, 6.583], [9.211, 10.692, 10.616], [1.067, 10.574, 6.019], [6.036, 7.605, 11.677], [4.671, 4.0, 5.401], [6.585, 10.34, 0.01], [3.675, 6.956, 10.866], [11.542, 1.397, 5.447], [10.743, 10.642, 5.836], [6.826, 10.556, 2.519], [8.6, 1.253, 8.916], [10.224, 3.28, 9.232], [3.367, 1.514, 9.796], [6.648, 11.413, 9.5], [8.794, 10.609, 8.047], [5.776, 0.605, 1.781], [7.541, 0.981, 11.332], [11.349, 3.8, 5.082]], "Ni": [[8.149, 3.331, 10.816], [3.277, 1.888, 0.23], [7.053, 2.591, 6.663], [7.843, 4.096, 8.433], [5.456, 4.342, 7.661], [7.347, 7.772, 5.388], [8.908, 2.65, 4.467], [4.469, 11.815, 8.567], [9.556, 8.125, 8.939], [2.548, 10.277, 3.858], [3.675, 5.709, 8.839], [9.326, 4.473, 2.928], [0.939, 2.331, 3.465], [5.795, 8.352, 1.812], [5.334, 7.515, 9.137], [2.221, 0.444, 4.829], [1.55, 10.141, 1.759], [11.735, 4.429, 2.478], [6.641, 0.115, 7.217], [4.61, 11.465, 3.724], [4.227, 1.805, 4.147]]}}, "structure_relaxed_by_dft": {"cubic_cell_side_angstrom": 12.019, "positions_angstrom": {"Mg": [[4.082, 10.176, 1.26], [6.01, 9.327, 7.465], [11.174, 0.531, 8.259], [8.192, 2.311, 1.574], [11.472, 9.643, 8.644], [5.983, 2.277, 9.151], [3.399, 3.437, 2.583], [3.869, 10.907, 6.144], [2.607, 8.126, 8.309], [7.404, 6.676, 3.136], [0.174, 11.631, 3.193], [11.195, 10.1, 0.73], [4.584, 1.593, 6.763], [5.133, 8.79, 4.264], [4.644, 5.661, 1.247], [9.3, 9.159, 3.498], [2.983, 7.816, 2.219], [2.159, 2.969, 5.397], [8.532, 8.408, 0.588], [10.989, 7.595, 10.848], [7.66, 5.179, 0.745], [2.623, 8.082, 5.214], [4.93, 6.687, 6.629], [7.477, 6.635, 7.807], [3.114, 4.14, 11.076], [1.533, 5.531, 3.69], [2.147, 5.53, 6.575], [1.638, 8.874, 11.47], [10.436, 4.197, 0.115], [10.356, 1.189, 11.379], [9.989, 6.338, 4.698], [9.212, 0.061, 3.658], [10.687, 2.176, 2.638], [1.821, 1.052, 7.331], [4.4, 9.624, 10.202], [6.326, 3.661, 3.135], [2.808, 0.52, 2.359], [0.242, 8.787, 3.624], [5.915, 5.153, 10.095], [10.562, 6.673, 1.849], [6.61, 1.107, 4.531], [8.742, 5.916, 10.228], [10.354, 5.736, 7.702], [0.003, 7.811, 6.48], [1.596, 11.894, 11.802], [1.193, 5.91, 0.604], [2.03, 10.946, 8.982], [0.79, 2.473, 10.048], [7.454, 4.927, 5.502], [0.991, 5.531, 9.43], [0.954, 2.827, 0.977], [5.599, 2.951, 0.135], [7.395, 10.454, 5.342]], "Mo": [[8.981, 0.702, 6.36], [0.236, 3.425, 7.435], [4.905, 0.283, 11.313], [4.554, 5.861, 4.057], [3.104, 3.521, 8.289], [7.401, 8.716, 9.878], [8.648, 11.428, 0.979], [9.548, 3.094, 6.763], [9.261, 8.552, 6.486], [9.122, 10.698, 10.551], [1.018, 10.59, 6.03], [5.862, 7.61, 11.658], [4.691, 3.972, 5.403], [6.56, 10.272, 11.968], [3.584, 6.928, 10.897], [11.572, 1.314, 5.428], [10.695, 10.631, 5.79], [6.809, 10.438, 2.502], [8.597, 1.32, 8.862], [10.155, 3.288, 9.255], [3.367, 1.539, 9.726], [6.682, 11.312, 9.426], [8.759, 10.533, 7.992], [5.772, 0.551, 1.688], [7.477, 0.965, 11.289], [11.356, 3.783, 5.093]], "Ni": [[8.071, 3.334, 10.803], [3.203, 1.886, 0.234], [7.054, 2.604, 6.619], [7.859, 4.088, 8.411], [5.525, 4.334, 7.623], [7.258, 7.745, 5.411], [8.836, 2.669, 4.439], [4.463, 11.722, 8.533], [9.476, 8.052, 8.858], [2.607, 10.242, 3.849], [3.662, 5.757, 8.806], [9.201, 4.493, 2.936], [0.958, 2.231, 3.435], [5.878, 8.224, 1.888], [5.327, 7.484, 9.101], [2.122, 0.44, 4.829], [1.567, 10.059, 1.734], [11.626, 4.473, 2.515], [6.639, 0.141, 7.176], [4.709, 11.388, 3.713], [4.209, 1.737, 4.199]]}}, "notes_on_the_results": {"known_limit": "A later test found that the cells of amorphous Mg₅₃Mo₂₆Ni₂₁ have partly unmixed. On average, Mo is 42% of the atoms in a cell's richer half and 7% in the other, where a random mix would give about 33% and 19%. The means over the cells may therefore depend on their size, and needn't be a uniform film's."}, "run_times": ["tight r²SCAN relaxation in our DFT code, 6 runs (100 atoms): 39 to 207 s each on 16 vCPUs (AMD EPYC, Intel Xeon).", "r²SCAN relaxations in our DFT code at a strain of each sign, 21 runs (100 atoms): 81 to 251 s each on 16 vCPUs (AMD EPYC, Intel Xeon)."]}